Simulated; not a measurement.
{"material": "monolayer SnSe₂ on NbSe₂", "family": "contacts to monolayer semiconductors", "design": {"channel": "SnSe2", "contact": "NbSe2", "face": null}, "system": "monolayer SnSe₂ on NbSe₂", "channel": "SnSe₂", "contact": "NbSe₂", "contact_structure": "2H", "contact_face": "(0001)", "method": "One unstrained sheet on a slab of the contact, relaxed in r²SCAN+rVV10 by our DFT code, with 0.1 eV of Gaussian smearing, from a structure that the learned potential PET-MAD had chosen and relaxed. The free sheet's HSE06 band edges, with spin–orbit shifts from r²SCAN in VASP, are placed by the electrostatic potential at the sheet's innermost atoms. The values are the cells' weighted mean.", "check_against_measurements": {"summary": "Against published spectra of 18 monolayers on clean conductors (such as those of Bruix et al.), hole barriers were 0.20 eV off (root mean square, and 0.64 at worst), and the change from one channel to another 0.13 eV off, while three monolayer transistors' electron barriers (Xing et al. and Liu et al.) were 0.16 to 0.63 eV under the calculated ones. The change from one contact to another is much less sure: in those spectra it was 0.23 eV off, no better than predicting no change (0.20), and in devices, mostly of thicker flakes that were calculated as one sheet, it was 0.34 eV off against 0.42, a gain that rests on one laboratory's series, with only 5 of 14 large calculated changes measured at half their size or more. One more measured contact gave no result, as its relaxation didn't settle. A later comparison, with one spectrum each of MoSSe, WSSe, PtTe₂, phosphorene, arsenene and PbI₂ (such as that of Sakano et al.), was worse: their hole barriers were 0.38 eV off (0.73 for phosphorene), and a change of channel 0.41 eV, against 0.73 for predicting none. Beyond those, only the dichalcogenides of Mo and W, PtSe₂, InSe and GaSe were compared. The other properties, the metallic compounds and most of the other contacts weren't.", "properties": {"electron barrier": {"bar": "missed, with an error of 0.23 eV in a change of contact in spectra, against 0.20 for predicting no change, though it met the bar in devices and, over all the spectra, for a change of channel", "least_change_taken_as_resolved": "0.45 eV"}, "hole barrier": {"bar": "missed, with an error of 0.23 eV in a change of contact in spectra, against 0.20 for predicting no change, though it met the bar in devices and, over all the spectra, for a change of channel", "least_change_taken_as_resolved": "0.45 eV"}}, "failed": {"a barrier's change between two contacts, against spectra": "an error in a change of 0.23 eV, against a bar of 0.40 and 0.20 for predicting no change, though it beat that against devices"}}, "limits": "This is an ideal, clean and static contact to an undoped sheet, unlike a metal that is evaporated straight onto one. The free sheet's edges are moved rigidly, which leaves out the contact's screening of the gap and the mixing of their states. Barriers read from transistors can be far lower. Only pure Fe, Co and Ni have spin, and no charge density wave is looked for, though a contact's free top layer can relax into one. The sheet can shift one thin slab's work function by up to about 0.3 eV.", "definitions": "The electron barrier is the sheet's conduction edge less the Fermi level, and the hole barrier the Fermi level less its valence edge. The spacing is between the two facing planes of atoms. The work of separation parts the two without letting either relax.", "free_sheet": {"structure": "1T", "lattice_A": [3.816, 3.816], "ionisation_energy_eV": 6.482, "electron_affinity_eV": 5.047}, "values": {"electron_barrier_eV": 0.623, "hole_barrier_eV": 0.812, "work_function_of_slab_underside_eV": 5.789, "vacuum_level_change_on_adding_sheet_eV": -0.116, "rigid_work_of_separation_J_per_m2": 0.256, "spacing_between_outer_planes_A": 3.385}, "cells": [{"contact_thickness": "2 layers", "contact_strains": [-0.0076, -0.0076], "area_A2": 163.96, "weight": 0.575, "values": {"electron_barrier_eV": 0.611, "hole_barrier_eV": 0.824, "work_function_of_slab_underside_eV": 5.768, "vacuum_level_change_on_adding_sheet_eV": -0.107, "rigid_work_of_separation_J_per_m2": 0.263, "spacing_between_outer_planes_A": 3.371}, "largest_force_eV_per_A": 0.037, "structure_from_learned_potential": {"cell_A": [[-3.816, 13.22, 0.0], [-9.54, -9.915, 0.0], [0.0, 0.0, 30.282]], "symbols": ["Sn", "Se", "Se", "Sn", "Se", "Se", "Sn", "Se", "Se", "Sn", "Se", "Se", "Sn", "Se", "Se", "Sn", "Se", "Se", "Sn", "Se", "Se", "Sn", "Se", "Se", "Sn", "Se", "Se", "Sn", "Se", "Se", "Sn", "Se", "Se", "Sn", "Se", "Se", "Sn", "Se", "Se", "Se", "Se", "Se", "Se", "Se", "Se", "Se", "Se", "Se", "Se", "Se", "Se", "Se", "Se", "Se", "Se", "Nb", "Nb", "Nb", "Nb", "Nb", "Nb", "Nb", "Nb", "Nb", "Nb", "Nb", "Nb", "Nb", "Nb", "Nb", "Nb", "Se", "Se", "Se", "Se", "Se", "Se", "Se", "Se", "Se", "Se", "Se", "Se", "Se", "Se", "Se", "Se", "Se", "Se", "Se", "Se", "Se", "Se", "Se", "Se", "Se", "Se", "Se", "Se", "Se", "Se", "Se", "Se", "Nb", "Nb", "Nb", "Nb", "Nb", "Nb", "Nb", "Nb", "Nb", "Nb", "Nb", "Nb", "Nb", "Nb", "Nb", "Nb", "Se", "Se", "Se", "Se", "Se", "Se", "Se", "Se", "Se", "Se", "Se", "Se", "Se", "Se", "Se", "Se"], "positions_A": [[-7.949, -6.24, 21.669], [-7.95, -4.033, 23.239], [-6.046, -5.152, 20.094], [-9.853, -2.93, 21.663], [-9.854, -0.738, 23.253], [-7.934, -1.826, 20.088], [-11.762, 0.37, 21.677], [-11.769, 2.567, 23.26], [-9.84, 1.467, 20.113], [-6.038, -2.933, 21.664], [-6.034, -0.736, 23.256], [-4.123, -1.825, 20.094], [-7.938, 0.368, 21.693], [-7.949, 2.566, 23.282], [-6.024, 1.487, 20.125], [-9.855, 3.668, 21.702], [-9.869, 5.88, 23.266], [-7.95, 4.768, 20.136], [-4.124, 0.378, 21.687], [-4.118, 2.581, 23.273], [-2.221, 1.489, 20.1], [-6.036, 3.681, 21.725], [-6.045, 5.891, 23.282], [-4.145, 4.801, 20.124], [-7.956, 6.981, 21.701], [-7.96, 9.193, 23.256], [-6.057, 8.086, 20.114], [-0.313, 0.372, 21.675], [-0.312, 2.581, 23.25], [1.591, 1.459, 20.102], [-2.219, 3.687, 21.68], [-2.217, 5.889, 23.254], [-0.322, 4.788, 20.085], [-4.135, 6.99, 21.694], [-4.136, 9.191, 23.259], [-2.23, 8.098, 20.094], [-6.042, 10.29, 21.678], [-6.037, 12.494, 23.256], [-4.133, 11.39, 20.093], [-2.855, 9.916, 16.778], [-5.232, 7.41, 16.739], [-1.911, 6.592, 16.777], [-7.615, 4.964, 16.692], [-4.311, 4.11, 16.71], [-0.965, 3.298, 16.778], [-10.01, 2.514, 16.738], [-6.702, 1.674, 16.71], [-3.368, 0.825, 16.757], [0.002, 0.011, 16.778], [-9.072, -0.805, 16.775], [-5.74, -1.645, 16.778], [-2.382, -2.486, 16.777], [-8.106, -4.128, 16.794], [-4.746, -4.961, 16.757], [-7.134, -7.418, 16.761], [-3.321, 7.984, 15.088], [-5.706, 5.512, 15.025], [-2.377, 4.675, 15.079], [-8.126, 3.039, 15.026], [-4.775, 2.182, 15.041], [-1.436, 1.372, 15.097], [-10.501, 0.559, 15.088], [-7.168, -0.284, 15.078], [-3.824, -1.113, 15.096], [-4.29, 11.293, 15.105], [-9.539, -2.755, 15.111], [-6.205, -3.58, 15.104], [-6.661, 8.815, 15.079], [-8.589, -6.051, 15.105], [-9.066, 6.352, 15.056], [-11.459, 3.876, 15.08], [-2.867, 9.921, 13.421], [-5.228, 7.454, 13.392], [-1.897, 6.61, 13.419], [-7.638, 4.973, 13.371], [-4.279, 4.12, 13.381], [-0.951, 3.297, 13.421], [-10.048, 2.484, 13.394], [-6.693, 1.637, 13.381], [-3.334, 0.803, 13.405], [-0.012, -0.001, 13.421], [-9.079, -0.831, 13.42], [-5.73, -1.661, 13.42], [-2.38, -2.473, 13.421], [-8.114, -4.127, 13.432], [-4.768, -4.937, 13.409], [-7.172, -7.421, 13.408], [-10.972, -1.377, 10.345], [-3.816, 6.059, 10.345], [-10.018, -4.682, 10.345], [-6.201, 3.58, 10.345], [-2.862, 2.754, 10.345], [-9.063, -7.987, 10.345], [-8.586, 1.102, 10.345], [-5.247, 0.275, 10.345], [-1.908, -0.551, 10.345], [-11.926, 1.928, 10.345], [-7.632, -2.203, 10.345], [-4.293, -3.03, 10.345], [-4.77, 9.364, 10.345], [-6.678, -5.508, 10.345], [-7.155, 6.885, 10.345], [-9.54, 4.407, 10.345], [-3.339, 7.987, 8.681], [-5.724, 5.508, 8.681], [-2.385, 4.682, 8.681], [-8.109, 3.03, 8.681], [-4.77, 2.203, 8.681], [-1.431, 1.377, 8.681], [-10.494, 0.551, 8.681], [-7.155, -0.275, 8.681], [-3.816, -1.102, 8.681], [-4.293, 11.292, 8.681], [-9.54, -2.754, 8.681], [-6.201, -3.58, 8.681], [-6.678, 8.813, 8.681], [-8.586, -6.059, 8.681], [-9.063, 6.334, 8.681], [-11.449, 3.856, 8.681], [-10.972, -1.377, 7.0], [-3.816, 6.059, 7.0], [-10.018, -4.682, 7.0], [-6.201, 3.58, 7.0], [-2.862, 2.754, 7.0], [-9.063, -7.987, 7.0], [-8.586, 1.102, 7.0], [-5.247, 0.275, 7.0], [-1.908, -0.551, 7.0], [-11.926, 1.928, 7.0], [-7.632, -2.203, 7.0], [-4.293, -3.03, 7.0], [-4.77, 9.364, 7.0], [-6.678, -5.508, 7.0], [-7.155, 6.885, 7.0], [-9.54, 4.407, 7.0]]}, "structure_after_dft": {"cell_A": [[-3.816, 13.22, 0.0], [-9.54, -9.915, 0.0], [0.0, 0.0, 30.282]], "symbols": ["Sn", "Se", "Se", "Sn", "Se", "Se", "Sn", "Se", "Se", "Sn", "Se", "Se", "Sn", "Se", "Se", "Sn", "Se", "Se", "Sn", "Se", "Se", "Sn", "Se", "Se", "Sn", "Se", "Se", "Sn", "Se", "Se", "Sn", "Se", "Se", "Sn", "Se", "Se", "Sn", "Se", "Se", "Se", "Se", "Se", "Se", "Se", "Se", "Se", "Se", "Se", "Se", "Se", "Se", "Se", "Se", "Se", "Se", "Nb", "Nb", "Nb", "Nb", "Nb", "Nb", "Nb", "Nb", "Nb", "Nb", "Nb", "Nb", "Nb", "Nb", "Nb", "Nb", "Se", "Se", "Se", "Se", "Se", "Se", "Se", "Se", "Se", "Se", "Se", "Se", "Se", "Se", "Se", "Se", "Se", "Se", "Se", "Se", "Se", "Se", "Se", "Se", "Se", "Se", "Se", "Se", "Se", "Se", "Se", "Se", "Nb", "Nb", "Nb", "Nb", "Nb", "Nb", "Nb", "Nb", "Nb", "Nb", "Nb", "Nb", "Nb", "Nb", "Nb", "Nb", "Se", "Se", "Se", "Se", "Se", "Se", "Se", "Se", "Se", "Se", "Se", "Se", "Se", "Se", "Se", "Se"], "positions_A": [[-7.95, -6.238, 21.666], [-7.95, -4.032, 23.242], [-6.048, -5.152, 20.09], [-9.854, -2.931, 21.66], [-9.855, -0.744, 23.253], [-7.932, -1.83, 20.082], [-11.765, 0.366, 21.677], [-11.768, 2.563, 23.264], [-9.84, 1.46, 20.115], [-6.041, -2.934, 21.664], [-6.037, -0.738, 23.259], [-4.122, -1.824, 20.095], [-7.939, 0.365, 21.689], [-7.948, 2.562, 23.281], [-6.017, 1.484, 20.123], [-9.858, 3.669, 21.706], [-9.869, 5.885, 23.269], [-7.954, 4.765, 20.139], [-4.125, 0.377, 21.689], [-4.115, 2.58, 23.276], [-2.214, 1.489, 20.104], [-6.037, 3.678, 21.72], [-6.044, 5.891, 23.282], [-4.141, 4.8, 20.127], [-7.958, 6.983, 21.7], [-7.961, 9.197, 23.258], [-6.061, 8.088, 20.115], [-0.312, 0.371, 21.676], [-0.304, 2.581, 23.254], [1.593, 1.451, 20.1], [-2.218, 3.686, 21.687], [-2.211, 5.888, 23.259], [-0.323, 4.786, 20.082], [-4.135, 6.99, 21.695], [-4.136, 9.19, 23.263], [-2.233, 8.094, 20.091], [-6.042, 10.292, 21.679], [-6.035, 12.494, 23.26], [-4.133, 11.387, 20.093], [-2.845, 9.924, 16.766], [-5.234, 7.404, 16.752], [-1.91, 6.6, 16.704], [-7.607, 4.96, 16.674], [-4.319, 4.111, 16.692], [-0.947, 3.286, 16.748], [-10.015, 2.498, 16.758], [-6.704, 1.668, 16.647], [-3.37, 0.81, 16.778], [0.001, 0.012, 16.704], [-9.087, -0.8, 16.756], [-5.723, -1.644, 16.759], [-2.389, -2.473, 16.766], [-8.104, -4.137, 16.805], [-4.742, -4.952, 16.687], [-7.15, -7.421, 16.733], [-3.386, 8.037, 15.073], [-5.702, 5.54, 15.015], [-2.385, 4.633, 15.065], [-8.194, 3.053, 15.017], [-4.71, 2.16, 15.032], [-1.518, 1.382, 15.073], [-10.493, 0.592, 15.067], [-7.18, -0.348, 15.062], [-3.815, -1.089, 15.073], [-4.304, 11.232, 15.08], [-9.459, -2.755, 15.093], [-6.266, -3.544, 15.084], [-6.581, 8.829, 15.066], [-8.58, -6.013, 15.082], [-9.08, 6.31, 15.04], [-11.389, 3.853, 15.057], [-2.852, 9.925, 13.396], [-5.23, 7.444, 13.353], [-1.898, 6.617, 13.458], [-7.623, 4.967, 13.362], [-4.289, 4.12, 13.375], [-0.936, 3.29, 13.41], [-10.043, 2.471, 13.338], [-6.691, 1.642, 13.415], [-3.339, 0.794, 13.35], [-0.008, 0.002, 13.452], [-9.089, -0.822, 13.402], [-5.714, -1.66, 13.398], [-2.387, -2.465, 13.397], [-8.112, -4.132, 13.382], [-4.757, -4.932, 13.444], [-7.18, -7.42, 13.393], [-10.972, -1.377, 10.358], [-3.816, 6.059, 10.358], [-10.018, -4.682, 10.358], [-6.201, 3.58, 10.358], [-2.862, 2.754, 10.358], [-9.063, -7.987, 10.358], [-8.586, 1.102, 10.358], [-5.247, 0.275, 10.358], [-1.908, -0.551, 10.358], [-11.926, 1.928, 10.358], [-7.632, -2.203, 10.358], [-4.293, -3.03, 10.358], [-4.77, 9.364, 10.358], [-6.678, -5.508, 10.358], [-7.155, 6.885, 10.358], [-9.54, 4.407, 10.358], [-3.339, 7.987, 8.695], [-5.724, 5.508, 8.695], [-2.385, 4.682, 8.695], [-8.109, 3.03, 8.695], [-4.77, 2.203, 8.695], [-1.431, 1.377, 8.695], [-10.494, 0.551, 8.695], [-7.155, -0.275, 8.695], [-3.816, -1.102, 8.695], [-4.293, 11.292, 8.695], [-9.54, -2.754, 8.695], [-6.201, -3.58, 8.695], [-6.678, 8.813, 8.695], [-8.586, -6.059, 8.695], [-9.063, 6.334, 8.695], [-11.449, 3.856, 8.695], [-10.972, -1.377, 7.015], [-3.816, 6.059, 7.015], [-10.018, -4.682, 7.015], [-6.201, 3.58, 7.015], [-2.862, 2.754, 7.015], [-9.063, -7.987, 7.015], [-8.586, 1.102, 7.015], [-5.247, 0.275, 7.015], [-1.908, -0.551, 7.015], [-11.926, 1.928, 7.015], [-7.632, -2.203, 7.015], [-4.293, -3.03, 7.015], [-4.77, 9.364, 7.015], [-6.678, -5.508, 7.015], [-7.155, 6.885, 7.015], [-9.54, 4.407, 7.015]]}}, {"contact_thickness": "2 layers", "contact_strains": [0.0103, 0.0103], "area_A2": 201.79, "weight": 0.425, "values": {"electron_barrier_eV": 0.639, "hole_barrier_eV": 0.796, "work_function_of_slab_underside_eV": 5.816, "vacuum_level_change_on_adding_sheet_eV": -0.127, "rigid_work_of_separation_J_per_m2": 0.247, "spacing_between_outer_planes_A": 3.402}, "largest_force_eV_per_A": 0.016, "structure_from_learned_potential": {"cell_A": [[15.265, 0.0, 0.0], [-7.632, 13.22, 0.0], [0.0, 0.0, 30.154]], "symbols": ["Sn", "Se", "Se", "Sn", "Se", "Se", "Sn", "Se", "Se", "Sn", "Se", "Se", "Sn", "Se", "Se", "Sn", "Se", "Se", "Sn", "Se", "Se", "Sn", "Se", "Se", "Sn", "Se", "Se", "Sn", "Se", "Se", "Sn", "Se", "Se", "Sn", "Se", "Se", "Sn", "Se", "Se", "Sn", "Se", "Se", "Sn", "Se", "Se", "Sn", "Se", "Se", "Se", "Se", "Se", "Se", "Se", "Se", "Se", "Se", "Se", "Se", "Se", "Se", "Se", "Se", "Se", "Se", "Se", "Se", "Se", "Nb", "Nb", "Nb", "Nb", "Nb", "Nb", "Nb", "Nb", "Nb", "Nb", "Nb", "Nb", "Nb", "Nb", "Nb", "Nb", "Nb", "Nb", "Nb", "Se", "Se", "Se", "Se", "Se", "Se", "Se", "Se", "Se", "Se", "Se", "Se", "Se", "Se", "Se", "Se", "Se", "Se", "Se", "Se", "Se", "Se", "Se", "Se", "Se", "Se", "Se", "Se", "Se", "Se", "Se", "Se", "Se", "Se", "Se", "Se", "Se", "Se", "Nb", "Nb", "Nb", "Nb", "Nb", "Nb", "Nb", "Nb", "Nb", "Nb", "Nb", "Nb", "Nb", "Nb", "Nb", "Nb", "Nb", "Nb", "Nb", "Se", "Se", "Se", "Se", "Se", "Se", "Se", "Se", "Se", "Se", "Se", "Se", "Se", "Se", "Se", "Se", "Se", "Se", "Se"], "positions_A": [[0.499, 0.212, 21.577], [0.502, 2.419, 23.15], [2.406, 1.304, 20.002], [-1.4, 3.518, 21.577], [-1.403, 5.726, 23.152], [0.502, 4.628, 19.987], [-3.315, 6.829, 21.586], [-3.322, 9.032, 23.154], [-1.416, 7.939, 19.998], [-5.223, 10.13, 21.57], [-5.224, 12.326, 23.154], [-3.305, 11.232, 19.995], [4.319, 0.212, 21.586], [4.312, 2.421, 23.152], [6.226, 1.331, 20.006], [2.411, 3.522, 21.571], [2.408, 5.722, 23.15], [4.313, 4.624, 19.989], [0.503, 6.823, 21.571], [0.501, 9.025, 23.15], [2.413, 7.922, 19.991], [-1.406, 10.133, 21.578], [-1.402, 12.336, 23.152], [0.499, 11.229, 19.989], [8.14, 0.214, 21.571], [8.136, 2.418, 23.151], [10.042, 1.318, 19.983], [6.226, 3.525, 21.578], [6.224, 5.725, 23.15], [8.132, 4.622, 19.989], [4.318, 6.825, 21.571], [4.317, 9.025, 23.15], [6.236, 7.933, 19.997], [2.406, 10.128, 21.578], [2.405, 12.335, 23.151], [4.309, 11.235, 20.008], [11.949, 0.222, 21.573], [11.949, 2.416, 23.15], [13.861, 1.321, 19.988], [10.038, 3.516, 21.573], [10.039, 5.719, 23.152], [11.957, 4.622, 20.01], [8.137, 6.824, 21.576], [8.137, 9.031, 23.153], [10.035, 7.922, 19.993], [6.231, 10.13, 21.582], [6.222, 12.336, 23.151], [8.132, 11.24, 19.989], [-4.439, 11.822, 16.629], [-4.015, 8.341, 16.629], [-1.218, 10.422, 16.649], [1.6, 12.516, 16.644], [-0.806, 6.933, 16.629], [1.997, 9.046, 16.63], [4.821, 11.117, 16.596], [-0.419, 3.462, 16.64], [2.4, 5.555, 16.647], [5.197, 7.637, 16.624], [8.023, 9.72, 16.637], [-0.007, -0.015, 16.65], [2.809, 2.09, 16.614], [5.624, 4.156, 16.638], [8.429, 6.256, 16.644], [6.011, 0.672, 16.603], [8.828, 2.771, 16.648], [11.632, 4.864, 16.591], [12.038, 1.378, 16.647], [-3.215, 10.197, 14.983], [-2.808, 6.732, 14.967], [-0.012, 8.81, 14.986], [2.788, 10.898, 14.974], [0.402, 5.317, 14.984], [3.193, 7.404, 14.98], [6.031, 9.485, 14.968], [0.781, 1.84, 14.986], [3.614, 3.951, 14.978], [6.425, 6.014, 14.987], [9.229, 8.107, 14.985], [-6.442, 11.588, 14.985], [3.997, 0.448, 14.966], [6.836, 2.552, 14.98], [9.605, 4.625, 14.974], [-0.401, 12.263, 14.979], [10.034, 1.152, 14.992], [12.853, 3.216, 14.977], [5.63, 12.998, 14.98], [-4.433, 11.812, 13.328], [-4.025, 8.345, 13.329], [-1.213, 10.422, 13.328], [1.601, 12.521, 13.328], [-0.8, 6.945, 13.33], [1.997, 9.036, 13.331], [4.817, 11.125, 13.335], [-0.408, 3.466, 13.331], [2.401, 5.556, 13.324], [5.209, 7.633, 13.332], [8.033, 9.728, 13.326], [-0.004, -0.011, 13.328], [2.8, 2.086, 13.334], [5.622, 4.165, 13.33], [8.425, 6.257, 13.329], [6.022, 0.682, 13.335], [8.832, 2.766, 13.326], [11.638, 4.857, 13.337], [12.038, 1.378, 13.329], [-2.41, 12.06, 10.3], [-2.009, 8.581, 10.3], [0.803, 10.668, 10.3], [3.615, 12.756, 10.3], [1.205, 7.19, 10.3], [4.017, 9.277, 10.3], [6.829, 11.364, 10.3], [1.607, 3.711, 10.3], [4.419, 5.798, 10.3], [7.231, 7.885, 10.3], [-5.222, 9.973, 10.3], [2.009, 0.232, 10.3], [4.82, 2.319, 10.3], [7.632, 4.407, 10.3], [10.444, 6.494, 10.3], [8.034, 0.928, 10.3], [10.846, 3.015, 10.3], [-1.607, 5.102, 10.3], [14.06, 1.624, 10.3], [-3.214, 10.205, 8.658], [-2.812, 6.726, 8.658], [0.0, 8.813, 8.658], [2.812, 10.9, 8.658], [0.402, 5.334, 8.658], [3.214, 7.422, 8.658], [6.026, 9.509, 8.658], [0.803, 1.855, 8.658], [3.615, 3.943, 8.658], [6.427, 6.03, 8.658], [9.239, 8.117, 8.658], [-6.427, 11.596, 8.658], [4.017, 0.464, 8.658], [6.829, 2.551, 8.658], [9.641, 4.638, 8.658], [-0.402, 12.292, 8.658], [10.043, 1.16, 8.658], [12.854, 3.247, 8.658], [5.624, 12.988, 8.658], [-2.41, 12.06, 7.0], [-2.009, 8.581, 7.0], [0.803, 10.668, 7.0], [3.615, 12.756, 7.0], [1.205, 7.19, 7.0], [4.017, 9.277, 7.0], [6.829, 11.364, 7.0], [1.607, 3.711, 7.0], [4.419, 5.798, 7.0], [7.231, 7.885, 7.0], [-5.222, 9.973, 7.0], [2.009, 0.232, 7.0], [4.82, 2.319, 7.0], [7.632, 4.407, 7.0], [10.444, 6.494, 7.0], [8.034, 0.928, 7.0], [10.846, 3.015, 7.0], [-1.607, 5.102, 7.0], [14.06, 1.624, 7.0]]}, "structure_after_dft": {"cell_A": [[15.265, 0.0, 0.0], [-7.632, 13.22, 0.0], [0.0, 0.0, 30.154]], "symbols": ["Sn", "Se", "Se", "Sn", "Se", "Se", "Sn", "Se", "Se", "Sn", "Se", "Se", "Sn", "Se", "Se", "Sn", "Se", "Se", "Sn", "Se", "Se", "Sn", "Se", "Se", "Sn", "Se", "Se", "Sn", "Se", "Se", "Sn", "Se", "Se", "Sn", "Se", "Se", "Sn", "Se", "Se", "Sn", "Se", "Se", "Sn", "Se", "Se", "Sn", "Se", "Se", "Se", "Se", "Se", "Se", "Se", "Se", "Se", "Se", "Se", "Se", "Se", "Se", "Se", "Se", "Se", "Se", "Se", "Se", "Se", "Nb", "Nb", "Nb", "Nb", "Nb", "Nb", "Nb", "Nb", "Nb", "Nb", "Nb", "Nb", "Nb", "Nb", "Nb", "Nb", "Nb", "Nb", "Nb", "Se", "Se", "Se", "Se", "Se", "Se", "Se", "Se", "Se", "Se", "Se", "Se", "Se", "Se", "Se", "Se", "Se", "Se", "Se", "Se", "Se", "Se", "Se", "Se", "Se", "Se", "Se", "Se", "Se", "Se", "Se", "Se", "Se", "Se", "Se", "Se", "Se", "Se", "Nb", "Nb", "Nb", "Nb", "Nb", "Nb", "Nb", "Nb", "Nb", "Nb", "Nb", "Nb", "Nb", "Nb", "Nb", "Nb", "Nb", "Nb", "Nb", "Se", "Se", "Se", "Se", "Se", "Se", "Se", "Se", "Se", "Se", "Se", "Se", "Se", "Se", "Se", "Se", "Se", "Se", "Se"], "positions_A": [[0.502, 0.216, 21.605], [0.502, 2.423, 23.18], [2.405, 1.307, 20.031], [-1.404, 3.522, 21.606], [-1.403, 5.73, 23.184], [0.503, 4.632, 20.021], [-3.314, 6.83, 21.608], [-3.323, 9.031, 23.183], [-1.413, 7.939, 20.026], [-5.223, 10.132, 21.597], [-5.22, 12.326, 23.184], [-3.302, 11.231, 20.024], [4.317, 0.216, 21.612], [4.312, 2.422, 23.186], [6.225, 1.332, 20.034], [2.41, 3.526, 21.604], [2.408, 5.724, 23.19], [4.311, 4.624, 20.024], [0.504, 6.825, 21.603], [0.504, 9.027, 23.181], [2.419, 7.92, 20.026], [-1.406, 10.133, 21.607], [-1.401, 12.339, 23.182], [0.502, 11.229, 20.02], [8.138, 0.217, 21.599], [8.141, 2.419, 23.183], [10.043, 1.317, 20.012], [6.226, 3.522, 21.609], [6.225, 5.725, 23.182], [8.13, 4.621, 20.02], [4.316, 6.826, 21.608], [4.321, 9.028, 23.185], [6.238, 7.932, 20.029], [2.41, 10.132, 21.609], [2.406, 12.34, 23.183], [4.308, 11.231, 20.033], [11.949, 0.22, 21.599], [11.949, 2.416, 23.18], [13.862, 1.321, 20.017], [10.04, 3.519, 21.6], [10.043, 5.72, 23.181], [11.96, 4.621, 20.034], [8.136, 6.828, 21.606], [8.139, 9.037, 23.185], [10.032, 7.921, 20.022], [6.23, 10.131, 21.608], [6.224, 12.338, 23.18], [8.134, 11.242, 20.019], [-4.428, 11.802, 16.617], [-4.036, 8.362, 16.608], [-1.208, 10.434, 16.69], [1.6, 12.543, 16.641], [-0.782, 6.948, 16.613], [2.008, 9.033, 16.612], [4.821, 11.127, 16.548], [-0.397, 3.485, 16.643], [2.401, 5.564, 16.66], [5.206, 7.645, 16.611], [8.052, 9.747, 16.631], [0.006, -0.007, 16.668], [2.815, 2.098, 16.581], [5.617, 4.175, 16.632], [8.434, 6.266, 16.667], [6.034, 0.698, 16.564], [8.85, 2.773, 16.646], [11.646, 4.872, 16.544], [12.033, 1.385, 16.647], [-3.13, 10.192, 14.969], [-2.785, 6.786, 14.962], [-0.04, 8.882, 14.974], [2.72, 10.901, 14.964], [0.422, 5.33, 14.969], [3.215, 7.372, 14.967], [6.076, 9.468, 14.961], [0.723, 1.824, 14.973], [3.598, 3.986, 14.967], [6.473, 6.015, 14.975], [9.177, 8.08, 14.968], [-6.44, 11.634, 14.969], [4.001, 0.421, 14.96], [6.867, 2.636, 14.966], [9.557, 4.645, 14.966], [-0.396, 12.204, 14.969], [10.042, 1.155, 14.972], [12.919, 3.164, 14.966], [5.676, 13.066, 14.97], [-4.422, 11.795, 13.323], [-4.045, 8.362, 13.332], [-1.204, 10.434, 13.268], [1.596, 12.543, 13.311], [-0.781, 6.959, 13.328], [2.006, 9.024, 13.33], [4.815, 11.132, 13.367], [-0.39, 3.487, 13.306], [2.4, 5.564, 13.293], [5.217, 7.642, 13.327], [8.055, 9.754, 13.314], [0.004, -0.005, 13.289], [2.805, 2.091, 13.35], [5.611, 4.183, 13.316], [8.429, 6.262, 13.287], [6.039, 0.704, 13.356], [8.853, 2.772, 13.306], [11.65, 4.866, 13.368], [12.034, 1.383, 13.306], [-2.41, 12.06, 10.286], [-2.009, 8.581, 10.286], [0.803, 10.668, 10.286], [3.615, 12.756, 10.286], [1.205, 7.19, 10.286], [4.017, 9.277, 10.286], [6.829, 11.364, 10.286], [1.607, 3.711, 10.286], [4.419, 5.798, 10.286], [7.231, 7.885, 10.286], [-5.222, 9.973, 10.286], [2.009, 0.232, 10.286], [4.82, 2.319, 10.286], [7.632, 4.407, 10.286], [10.444, 6.494, 10.286], [8.034, 0.928, 10.286], [10.846, 3.015, 10.286], [-1.607, 5.102, 10.286], [14.06, 1.624, 10.286], [-3.214, 10.205, 8.643], [-2.812, 6.726, 8.643], [0.0, 8.813, 8.643], [2.812, 10.9, 8.643], [0.402, 5.334, 8.643], [3.214, 7.422, 8.643], [6.026, 9.509, 8.643], [0.803, 1.855, 8.643], [3.615, 3.943, 8.643], [6.427, 6.03, 8.643], [9.239, 8.117, 8.643], [-6.427, 11.596, 8.643], [4.017, 0.464, 8.643], [6.829, 2.551, 8.643], [9.641, 4.638, 8.643], [-0.402, 12.292, 8.643], [10.043, 1.16, 8.643], [12.854, 3.247, 8.643], [5.624, 12.988, 8.643], [-2.41, 12.06, 6.983], [-2.009, 8.581, 6.983], [0.803, 10.668, 6.983], [3.615, 12.756, 6.983], [1.205, 7.19, 6.983], [4.017, 9.277, 6.983], [6.829, 11.364, 6.983], [1.607, 3.711, 6.983], [4.419, 5.798, 6.983], [7.231, 7.885, 6.983], [-5.222, 9.973, 6.983], [2.009, 0.232, 6.983], [4.82, 2.319, 6.983], [7.632, 4.407, 6.983], [10.444, 6.494, 6.983], [8.034, 0.928, 6.983], [10.846, 3.015, 6.983], [-1.607, 5.102, 6.983], [14.06, 1.624, 6.983]]}}], "notes_on_the_results": {"notes": ["in the first cell, the contact's top layer has distorted, by up to 0.10 Å, as in a charge density wave that fits this cell or by the sheet's pull, while the slab's bottom was held flat, so the barriers and the step in the vacuum level include any change that this makes in the contact", "in the second cell, the contact's top layer has distorted, by up to 0.10 Å, as in a charge density wave that fits this cell or by the sheet's pull, while the slab's bottom was held flat, so the barriers and the step in the vacuum level include any change that this makes in the contact"]}, "run_times": ["starting structure from the learned potential PET-MAD, 2 runs (135 to 162 atoms): 41 s each on 16 vCPUs (AMD EPYC).", "r²SCAN+rVV10 relaxation in our DFT code, 3 runs (135 to 162 atoms): 2,930 to 5,584 s each on 60 vCPUs (AMD EPYC).", "r²SCAN+rVV10 single point in our DFT code, 2 runs (135 to 162 atoms): 223 to 324 s each on 60 vCPUs (AMD EPYC).", "r²SCAN+rVV10 single points on the whole and its two parts in our DFT code (135 atoms): 178 s on 60 vCPUs (AMD EPYC).", "r²SCAN+rVV10 single points on the whole and its two parts in our DFT code (162 atoms): 459 s on 60 vCPUs (AMD EPYC)."]}